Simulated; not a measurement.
{"material": "amorphous Al₆₆Sc₃₄ oxide", "family": "amorphous high-κ oxides", "design": {"base": "Al", "second": "Sc", "second_percent": 34, "third": null, "third_percent": 0, "fourth": null, "fourth_percent": 0, "nitrogen": 0}, "nominal_atomic_percent": {"Al": 26.4, "O": 60.0, "Sc": 13.6}, "method": "One cell of this glass, which learned potentials quenched from the melt and DFT then relaxed. One cell's values scatter about the glass's. Springs kept the hot anions from pairing. So fast a quench leaves more disorder than a real glass has, and the composition may really crystallise or unmix. VASP then calculated the cells in r²SCAN+rVV10 at one k-point, without spin. A cell counts as relaxed if no force is over 0.15 eV/Å. A learned potential proposes how the ions follow a strain or a field, and directions in which it slides are pinned. That can leave one cell's modulus a fifth too high. The moduli are Voigt's averages, an upper bound. Neighbours are counted within 1.32 times the cation's usual distance to its three nearest anions, and their means are over the cations. The mean bond length averages each kind of bond's median. The formation energy is from the elements' crystals and molecules, whose runs had their own cutoff and k-meshes, with no correction. The electrons' responses are plain r²SCAN's. The spectrum is of independent electrons on a finer mesh, with the empty bands raised by HSE06's shift. Tauc's line is fitted where α is 30,000 to 200,000 per cm, and no gap is given where it ends well below the cells' lowest transitions. The index is at 633 nm, from ε∞ in a finite field, with that spectrum's dispersion.", "check_against_measurements": {"summary": "Against measurements on dense films and bulk glasses of oxides and oxynitrides, this method's mean error, and its root-mean-square error in a change, were: density 1% low and 5% (45 cases); Young's modulus 18% low and 21% (29 cases); index 1% high and 3% (34 cases); dielectric constant κ 3% low and 37% (76 cases); Tauc gap 13% low and 23% (31 cases, and 1 with no value). Over amorphous materials of all sorts, they were 1% high and 2% for 50 bond lengths, and 1% high and 13% for 53 coordination numbers. No formation energy or thermal conductivity was compared.", "properties": {"density": {"bar": "met", "least_change_taken_as_resolved": "12%"}, "Young's modulus": {"bar": "missed, with an error in a change of 21% (23% among films), against a bar of 11% and 64% for predicting no change", "least_change_taken_as_resolved": "26%"}, "refractive index": {"bar": "missed, with an error in a change of 4.1% among films, against a bar of 3.5% and 19% for predicting no change", "least_change_taken_as_resolved": "7%"}, "dielectric constant κ": {"bar": "missed, with an error in a change of 37% (45% among films), against a bar of 15% and 90% for predicting no change", "least_change_taken_as_resolved": "57%"}, "Tauc gap": {"bar": "missed, with an error in a change of 23%, against a bar of 9% and 39% for predicting no change", "least_change_taken_as_resolved": "26%"}, "mean bond length": {"bar": "missed, with an error in a change of 2.7% among films, against a bar of 2% and 22% for predicting no change", "least_change_taken_as_resolved": "4%"}, "mean coordination number": {"bar": "missed, with an error in a change of 13% (15% among films), against a bar of 10% and 69% for predicting no change", "least_change_taken_as_resolved": "17%"}}}, "atoms_in_the_cell": {"Al": 27, "O": 60, "Sc": 13}, "density_g_per_cm3": 3.358, "youngs_modulus_gpa": 151.927, "mean_coordination": 4.95, "mean_bond_length_angstrom": 1.919, "formation_energy_ev_per_atom": -3.418, "static_dielectric_constant": 10.835, "refractive_index": 1.812, "tauc_gap_ev": 5.916, "bulk_modulus_gpa": 120.716, "shear_modulus_gpa": 58.876, "electronic_dielectric_constant": 3.216, "hse06_gap_between_levels_at_gamma_ev": 5.597, "failures": [], "structure_from_the_learned_potential": {"cubic_cell_side_angstrom": 10.382, "positions_angstrom": {"Al": [[5.806, 5.683, 3.88], [5.025, 5.413, 7.286], [4.512, 1.876, 9.754], [8.237, 8.001, 3.328], [0.317, 5.697, 9.621], [5.147, 0.318, 2.197], [1.962, 3.289, 10.263], [6.089, 2.723, 3.576], [8.701, 6.458, 5.485], [5.387, 10.179, 7.543], [7.306, 3.257, 6.092], [7.611, 1.276, 8.624], [0.436, 9.224, 4.903], [5.677, 7.711, 5.337], [6.499, 4.156, 9.261], [9.904, 1.689, 6.469], [2.075, 0.202, 6.907], [1.574, 5.275, 2.203], [1.487, 3.742, 5.143], [0.459, 7.89, 7.586], [0.552, 0.495, 2.15], [2.368, 5.35, 7.783], [8.02, 0.914, 3.319], [5.982, 6.7, 10.162], [3.132, 1.933, 3.519], [5.799, 9.565, 10.361], [3.849, 9.828, 5.075]], "O": [[3.682, 6.653, 7.678], [9.304, 0.848, 9.249], [0.516, 2.388, 0.235], [7.183, 0.287, 10.261], [4.69, 0.64, 0.552], [8.275, 2.095, 7.043], [4.441, 2.833, 2.749], [6.593, 7.28, 3.809], [1.952, 6.887, 2.958], [8.077, 4.763, 5.509], [9.264, 8.1, 4.848], [1.379, 4.417, 9.023], [7.685, 9.696, 3.862], [8.885, 6.098, 3.486], [10.338, 2.975, 5.381], [9.274, 1.072, 2.162], [9.028, 3.905, 1.807], [5.402, 9.001, 1.699], [4.353, 5.87, 2.905], [7.269, 7.478, 6.328], [5.476, 1.474, 8.304], [0.554, 9.41, 3.163], [0.998, 1.465, 7.431], [7.954, 2.382, 4.305], [5.173, 5.946, 5.556], [2.034, 10.124, 5.226], [6.661, 5.32, 0.615], [0.452, 6.009, 0.997], [8.963, 5.76, 9.622], [4.337, 6.777, 0.241], [7.19, 10.15, 7.648], [3.827, 0.468, 6.715], [1.783, 1.572, 2.57], [0.99, 4.438, 3.594], [5.033, 3.515, 10.094], [3.714, 4.187, 7.583], [6.21, 5.934, 8.585], [5.554, 9.404, 5.868], [4.13, 0.411, 3.635], [2.485, 8.377, 0.763], [4.768, 9.198, 8.906], [8.877, 8.012, 1.643], [1.361, 6.803, 8.684], [6.996, 8.102, 9.958], [6.519, 1.343, 2.531], [6.493, 4.341, 3.081], [0.373, 9.897, 0.624], [2.789, 1.937, 9.501], [9.626, 6.563, 7.012], [1.202, 7.907, 5.917], [5.748, 2.635, 5.303], [6.188, 3.897, 7.401], [7.658, 2.896, 9.535], [3.968, 8.109, 4.538], [2.635, 4.319, 1.161], [9.488, 8.497, 8.632], [1.836, 5.194, 6.083], [9.763, 0.044, 5.778], [1.725, 9.366, 8.159], [2.889, 2.683, 5.113]], "Sc": [[4.748, 4.422, 1.522], [7.925, 9.478, 5.912], [8.769, 9.425, 10.281], [9.209, 4.021, 3.843], [8.961, 2.346, 0.562], [3.137, 7.991, 9.24], [2.488, 6.759, 4.952], [0.898, 0.755, 9.411], [8.584, 5.753, 1.349], [4.394, 2.57, 6.716], [0.719, 8.08, 1.66], [8.105, 7.053, 8.262], [3.863, 7.67, 2.058]]}}, "structure_relaxed_by_dft": {"cubic_cell_side_angstrom": 10.397, "positions_angstrom": {"Al": [[5.813, 5.694, 3.887], [5.037, 5.422, 7.296], [4.527, 1.877, 9.77], [8.24, 8.018, 3.334], [0.321, 5.701, 9.631], [5.157, 0.316, 2.205], [1.978, 3.293, 10.272], [6.101, 2.727, 3.587], [8.707, 6.463, 5.486], [5.4, 10.194, 7.556], [7.317, 3.266, 6.112], [7.619, 1.281, 8.638], [0.434, 9.245, 4.912], [5.68, 7.723, 5.349], [6.512, 4.165, 9.277], [9.916, 1.692, 6.476], [2.082, 0.2, 6.924], [1.576, 5.28, 2.2], [1.488, 3.751, 5.151], [0.453, 7.899, 7.594], [0.555, 0.486, 2.153], [2.379, 5.361, 7.794], [8.031, 0.918, 3.313], [5.992, 6.713, 10.174], [3.14, 1.934, 3.53], [5.808, 9.58, 10.379], [3.852, 9.843, 5.087]], "O": [[3.694, 6.662, 7.696], [9.316, 0.851, 9.272], [0.525, 2.398, 0.231], [7.192, 0.289, 10.269], [4.705, 0.646, 0.558], [8.289, 2.101, 7.057], [4.448, 2.843, 2.768], [6.599, 7.292, 3.824], [1.957, 6.893, 2.953], [8.087, 4.767, 5.519], [9.267, 8.118, 4.856], [1.397, 4.428, 9.039], [7.691, 9.718, 3.864], [8.897, 6.109, 3.499], [10.355, 2.978, 5.388], [9.291, 1.068, 2.156], [9.036, 3.917, 1.814], [5.409, 9.016, 1.701], [4.369, 5.884, 2.896], [7.273, 7.49, 6.338], [5.498, 1.474, 8.321], [0.558, 9.416, 3.168], [0.99, 1.458, 7.442], [7.967, 2.384, 4.306], [5.19, 5.952, 5.566], [2.04, 10.138, 5.238], [6.671, 5.334, 0.616], [0.451, 6.01, 0.997], [8.98, 5.772, 9.638], [4.347, 6.795, 0.234], [7.206, 10.163, 7.657], [3.835, 0.468, 6.732], [1.791, 1.561, 2.577], [0.997, 4.448, 3.6], [5.048, 3.519, 10.11], [3.724, 4.194, 7.595], [6.219, 5.943, 8.6], [5.554, 9.419, 5.881], [4.147, 0.416, 3.649], [2.483, 8.38, 0.761], [4.778, 9.215, 8.924], [8.89, 8.021, 1.65], [1.36, 6.811, 8.688], [7.005, 8.116, 9.982], [6.527, 1.35, 2.531], [6.504, 4.348, 3.091], [0.376, 9.907, 0.625], [2.804, 1.94, 9.505], [9.632, 6.577, 7.018], [1.19, 7.924, 5.926], [5.764, 2.632, 5.317], [6.199, 3.906, 7.418], [7.672, 2.903, 9.551], [3.964, 8.117, 4.559], [2.644, 4.327, 1.16], [9.5, 8.511, 8.638], [1.839, 5.205, 6.093], [9.772, 0.046, 5.784], [1.731, 9.377, 8.174], [2.893, 2.691, 5.124]], "Sc": [[4.762, 4.426, 1.525], [7.938, 9.492, 5.921], [8.775, 9.443, 10.294], [9.215, 4.025, 3.848], [8.982, 2.361, 0.563], [3.137, 8.006, 9.256], [2.469, 6.772, 4.95], [0.894, 0.759, 9.423], [8.596, 5.768, 1.35], [4.398, 2.575, 6.728], [0.715, 8.084, 1.661], [8.118, 7.059, 8.269], [3.868, 7.682, 2.05]]}}, "run_times": ["melt and quench on the learned potential PET-MAD-S 1.6 (with VASP's single points, to correct its pressure), 6 runs (100 atoms): 3,827 to 7,983 s each on 4 vCPUs (AMD EPYC, Intel Xeon).", "r²SCAN+rVV10 relaxation in VASP, 6 runs (100 atoms): 215 to 1,159 s each on 16 vCPUs (AMD EPYC, Intel Xeon).", "r²SCAN response to a field in VASP, 4 runs (100 atoms): 725 to 1,740 s each on 16 vCPUs (AMD EPYC, Intel Xeon).", "r²SCAN+rVV10 force constants in VASP, 4 runs (100 atoms): 479 to 992 s each on 16 vCPUs (AMD EPYC, Intel Xeon).", "r²SCAN+rVV10 elastic constants in VASP, 6 runs (100 atoms): 694 to 1,860 s each on 16 vCPUs (AMD EPYC, Intel Xeon).", "HSE06 levels in VASP, 4 runs (100 atoms): 149 to 238 s each on 16 vCPUs (AMD EPYC, Intel Xeon).", "r²SCAN optical spectrum in VASP, 4 runs (100 atoms): 505 to 707 s each on 16 vCPUs (AMD EPYC, Intel Xeon)."]}